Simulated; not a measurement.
{"material": "amorphous Si₀.₉Sc₀.₁O₁.₉₅ on GaN", "family": "amorphous insulators on GaN and silicon carbide", "design": {"channel": "GaN", "host": "Si", "guest": "Sc", "share": 0.1, "nitrogen": 0}, "what": "band alignment of amorphous Si₀.₉Sc₀.₁O₁.₉₅ on GaN(0001)", "method": "The line-up is the mean of 10 stacks in r²SCAN, and the insulator's edges are the median of 6 vibrating cells in dielectric-dependent PBE0. All were quenched with the learned potential PET-MAD. The channel's edges are HSE06's, with spin–orbit coupling. The code is our DFT code, but for the channel's lattice and spin–orbit shift and the permittivity, which are VASP's. The interfaces are abrupt, with no interlayer. A stack has a gap if r²SCAN gives it over 0.3 eV at its one k-point. The others are averaged in, and the barriers are unsound if they are the majority. The optical permittivity is from r²SCAN in VASP.", "check_against_measurements": {"summary": "Barriers for holes were compared with 18 photoemission values from three groups, mostly of simple oxides on GaN. A change of insulator within one group's values was 0.63 eV off, against 1.03 eV for predicting no change, but among the metal oxides alone it was hardly better than predicting no change. Barriers for electrons failed the same check (1.6 eV off, no better than no change), and oxynitrides, the interface's own dipole and the other properties are unchecked.", "properties": {"barrier for holes": {"bar": "missed, with an error in a change of 0.63 eV, where 0.5 was allowed and predicting no change gives 1.03", "least_change_taken_as_resolved": "0.65 eV"}}, "failed": {"barrier for electrons": "an error in a change of 1.63 eV, against a bar of 0.50 and 1.60 for predicting no change"}}, "known_limit": "Against 12 measured cases on GaN and SiC, ten of this method's conduction edges were within about 0.8 eV, as often high as low. MgO's was about 3 eV too low, and that of an oxide of Al and Ti 1.5 eV too high. So a change in the barrier for electrons between insulators was no better than predicting none.", "caveats": ["By our own rule, a cell is partly crystallised if its cations' strongest Bragg peak is over half a perfect crystal's. Glassy ones have 0.15 to 0.4 of it, and some lie between.", "The hybrid's gaps of these glasses can miss those of real films by about 2 eV either way. Silica's is 9.9 eV against a measured 8.9 (Afanas'ev and Stesmans, 2000), and MgO's barriers on GaN are 2.3 eV for holes and 0.1 for electrons, against a measured 1.2 and 2.8 (Supardan and colleagues, 2019)."], "against_photoemission": "This very pair wasn't compared. In the check's SiO₂ on GaN, the barrier for holes is within 0.1 eV of the median of 2 series of measurements (whose values span 1.2 eV). This design may miss by another amount.", "percent_of_stacks_with_a_gap": 90.0, "channel_gap_ev": 3.154, "values": {"electron_barrier_ev": 3.932, "hole_barrier_ev": 2.041, "insulator_gap_ev": 9.126, "density_g_cm3": 2.341, "optical_permittivity": 2.259}, "standard_errors_of_sampling": {"electron_barrier_ev": 0.309, "hole_barrier_ev": 0.206, "insulator_gap_ev": 0.212, "density_g_cm3": 0.038, "optical_permittivity": 0.028}, "partly_crystallised_but_counted_with_the_rest": {"stacks": "0 of 10", "cells_of_the_glass": "0 of 6"}, "definitions": "The barrier for holes is the channel's valence edge less the insulator's, and that for electrons is the insulator's conduction edge less the channel's. By our own rule, the glass's valence edge passes over one filled level for every 20 anions, which in oxides usually puts it 0.2 to 0.7 eV under the highest, and with nitrogen can put it further. Its conduction edge passes over up to as many empty levels that are spread over fewer than ten atoms.", "run_times": ["r²SCAN and HSE06 on the channel's crystal in our DFT code (4 atoms): 11 s on 16 vCPUs (Intel Xeon).", "melt, quench and vibrations of the glass with PET-MAD, 6 runs (115 atoms): 929 to 3,135 s each on 4 vCPUs (AMD EPYC, Intel Xeon).", "r²SCAN relaxation of the glass in our DFT code, 6 runs (115 atoms): 183 to 496 s each on 16 vCPUs (AMD EPYC, Intel Xeon).", "levels of the glass in our DFT code, once with HSE06 and twice with dielectric-dependent PBE0, 6 runs (115 atoms): 244 to 432 s each on 16 vCPUs (AMD EPYC, Intel Xeon).", "melt and quench of the insulator on the channel with PET-MAD, 10 runs (298 atoms): 1,289 to 6,623 s each on 16 vCPUs (AMD EPYC).", "r²SCAN relaxation of the stack in our DFT code, 10 runs (388 atoms): 256 to 1,274 s each on 16 vCPUs (AMD EPYC, Intel Xeon)."]}